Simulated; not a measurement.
{"series": "Monolayers with P on the site of a cation beside a vacancy on the site of an anion", "what_changes": "the host", "about": "These values are gathered from the members' own records, and the series may have further members that aren't given here. A pair of members is compared in the methods that have both. The methods disagree on it if two put it in opposite orders, each by more than any stated margin, and it's otherwise too close to tell if one is within that margin. Signs are counted likewise. A percentage is null where the mean size is within the margin. Agreement between methods doesn't show that they're right.", "quantities": [{"quantity": "the neutral defect's formation energy, with every element from its own phase, in eV", "methods_and_checks": ["Plane-wave DFT, of single defects or pairs in free-standing monolayers, in cells of 72 to 252 sites at Γ, with no spin–orbit coupling. Each charge's lowest shape and spin was searched for, and charged cells are corrected to a lone defect. HSE06, r²SCAN+rVV10 and rev-vdW-DF2 are relaxed on their own lattices. The screened hybrid, whose exact exchange follows the sheet's screening, is a single point on HSE06's structure. X_Y is X on a site of Y, v a vacancy, ad an adatom and i an interstitial. The levels missed their lab check, by about 15% of the gap against 12 that were measured on substrates, and ordered those no better than chance. HSE06's type of doping was right in 24 of 26 cases. No formation energy was checked against a measurement."], "members": [{"member": "P_B–v_N in h-BN", "note": "The defect bends or strains the whole cell, so its energies depend on the cell's size, and a substrate would change them.", "HSE06": 8.09, "r²SCAN+rVV10": 8.11, "rev-vdW-DF2": 7.9}, {"member": "P_In–v_Se in InSe", "HSE06": 3.81, "r²SCAN+rVV10": 3.82, "rev-vdW-DF2": 3.15}, {"member": "P_Sn–v_S in SnS₂", "note": "The defect overlaps its images, so this value depends on the cell's size. In r²SCAN+rVV10 it moves by +0.22 eV from Γ to the zone's boundary. In r²SCAN+rVV10 and rev-vdW-DF2 a carrier spreads over the cell, unlike in HSE06.", "HSE06": 3.08, "r²SCAN+rVV10": 3.36, "rev-vdW-DF2": 2.57}], "agreement": {"margin": 0.1, "all methods": {"on_each_member's_sign": {"agree": 3, "disagree": 0}, "on_each_pair's_order": {"agree": 3, "disagree": 0}}, "r²SCAN+rVV10 against HSE06": {"on_each_member's_sign": {"agree": 3, "disagree": 0}, "on_each_pair's_order": {"agree": 3, "disagree": 0}, "mean_difference": 0.103, "mean_absolute_difference_as_percent_of_the_mean_size": 2.1, "mean_absolute_difference_in_changes_between_members_as_percent_of_their_mean_size": 5.4}, "rev-vdW-DF2 against HSE06": {"on_each_member's_sign": {"agree": 3, "disagree": 0}, "on_each_pair's_order": {"agree": 3, "disagree": 0}, "mean_difference": -0.453, "mean_absolute_difference_as_percent_of_the_mean_size": 9.1, "mean_absolute_difference_in_changes_between_members_as_percent_of_their_mean_size": 9.4}}}, {"quantity": "the (+1/0) level, in eV above the middle of each method's own gap", "methods_and_checks": ["Plane-wave DFT, of single defects or pairs in free-standing monolayers, in cells of 72 to 252 sites at Γ, with no spin–orbit coupling. Each charge's lowest shape and spin was searched for, and charged cells are corrected to a lone defect. HSE06, r²SCAN+rVV10 and rev-vdW-DF2 are relaxed on their own lattices. The screened hybrid, whose exact exchange follows the sheet's screening, is a single point on HSE06's structure. X_Y is X on a site of Y, v a vacancy, ad an adatom and i an interstitial. The levels missed their lab check, by about 15% of the gap against 12 that were measured on substrates, and ordered those no better than chance. HSE06's type of doping was right in 24 of 26 cases. No formation energy was checked against a measurement."], "members": [{"member": "P_B–v_N in h-BN", "note": "HSE06's gap is 5.67 eV.", "HSE06": -1.41, "screened hybrid": -1.3, "r²SCAN+rVV10": -1.7, "rev-vdW-DF2": -1.37}, {"member": "P_In–v_Se in InSe", "note": "HSE06's gap is 2.27 eV.", "HSE06": -0.5, "screened hybrid": -0.51, "r²SCAN+rVV10": -0.59, "rev-vdW-DF2": -0.46}, {"member": "P_Sn–v_S in SnS₂", "note": "HSE06's gap is 2.52 eV. The defect overlaps its images, so this value depends on the cell's size. In r²SCAN+rVV10 it moves by +0.19 eV from Γ to the zone's boundary. In r²SCAN+rVV10, rev-vdW-DF2 and r²SCAN+rVV10 with spin–orbit coupling a carrier spreads over the cell, unlike in HSE06. In HSE06 the charge 0 is never the lowest (negative U).", "HSE06": 0.81, "screened hybrid": 0.75, "r²SCAN+rVV10": 0.61, "rev-vdW-DF2": 0.39}], "agreement": {"margin": 0.1, "all methods": {"on_each_member's_sign": {"agree": 3, "disagree": 0}, "on_each_pair's_order": {"agree": 3, "disagree": 0}}, "screened hybrid against HSE06": {"on_each_member's_sign": {"agree": 3, "disagree": 0}, "on_each_pair's_order": {"agree": 3, "disagree": 0}, "mean_difference": 0.0133, "mean_absolute_difference_as_percent_of_the_mean_size": 6.6, "mean_absolute_difference_in_changes_between_members_as_percent_of_their_mean_size": 7.7}, "r²SCAN+rVV10 against HSE06": {"on_each_member's_sign": {"agree": 3, "disagree": 0}, "on_each_pair's_order": {"agree": 3, "disagree": 0}, "mean_difference": -0.193, "mean_absolute_difference_as_percent_of_the_mean_size": 21.3, "mean_absolute_difference_in_changes_between_members_as_percent_of_their_mean_size": 9.0}, "rev-vdW-DF2 against HSE06": {"on_each_member's_sign": {"agree": 3, "disagree": 0}, "on_each_pair's_order": {"agree": 3, "disagree": 0}, "mean_difference": -0.113, "mean_absolute_difference_as_percent_of_the_mean_size": 18.4, "mean_absolute_difference_in_changes_between_members_as_percent_of_their_mean_size": 20.7}}}, {"quantity": "the (0/-1) level, in eV above the middle of each method's own gap", "methods_and_checks": ["Plane-wave DFT, of single defects or pairs in free-standing monolayers, in cells of 72 to 252 sites at Γ, with no spin–orbit coupling. Each charge's lowest shape and spin was searched for, and charged cells are corrected to a lone defect. HSE06, r²SCAN+rVV10 and rev-vdW-DF2 are relaxed on their own lattices. The screened hybrid, whose exact exchange follows the sheet's screening, is a single point on HSE06's structure. X_Y is X on a site of Y, v a vacancy, ad an adatom and i an interstitial. The levels missed their lab check, by about 15% of the gap against 12 that were measured on substrates, and ordered those no better than chance. HSE06's type of doping was right in 24 of 26 cases. No formation energy was checked against a measurement."], "members": [{"member": "P_B–v_N in h-BN", "note": "HSE06's gap is 5.67 eV.", "HSE06": 0.78, "screened hybrid": 1.0, "r²SCAN+rVV10": 0.47, "rev-vdW-DF2": 0.53}, {"member": "P_In–v_Se in InSe", "note": "HSE06's gap is 2.27 eV.", "HSE06": 0.68, "screened hybrid": 0.53, "r²SCAN+rVV10": 0.47, "rev-vdW-DF2": 0.8}, {"member": "P_Sn–v_S in SnS₂", "note": "HSE06's gap is 2.52 eV. The defect overlaps its images, so this value depends on the cell's size. In r²SCAN+rVV10 it moves by -0.16 eV from Γ to the zone's boundary. In r²SCAN+rVV10, rev-vdW-DF2 and r²SCAN+rVV10 with spin–orbit coupling a carrier spreads over the cell, unlike in HSE06. In HSE06 the charge 0 is never the lowest (negative U).", "HSE06": 0.72, "screened hybrid": 0.75, "r²SCAN+rVV10": 0.73, "rev-vdW-DF2": 0.72}], "agreement": {"margin": 0.1, "all methods": {"on_each_member's_sign": {"agree": 3, "disagree": 0}, "on_each_pair's_order": {"agree": 0, "disagree": 2, "too_close_to_tell": 1}}, "screened hybrid against HSE06": {"on_each_member's_sign": {"agree": 3, "disagree": 0}, "on_each_pair's_order": {"agree": 0, "disagree": 0, "too_close_to_tell": 3}, "mean_difference": 0.0333, "mean_absolute_difference_as_percent_of_the_mean_size": 18.3, "mean_absolute_difference_in_changes_between_members_as_percent_of_their_mean_size": null}, "r²SCAN+rVV10 against HSE06": {"on_each_member's_sign": {"agree": 3, "disagree": 0}, "on_each_pair's_order": {"agree": 0, "disagree": 0, "too_close_to_tell": 3}, "mean_difference": -0.17, "mean_absolute_difference_as_percent_of_the_mean_size": 24.3, "mean_absolute_difference_in_changes_between_members_as_percent_of_their_mean_size": null}, "rev-vdW-DF2 against HSE06": {"on_each_member's_sign": {"agree": 3, "disagree": 0}, "on_each_pair's_order": {"agree": 0, "disagree": 0, "too_close_to_tell": 3}, "mean_difference": -0.0433, "mean_absolute_difference_as_percent_of_the_mean_size": 17.0, "mean_absolute_difference_in_changes_between_members_as_percent_of_their_mean_size": null}}}]}